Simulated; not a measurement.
{"formula": "LiLa3SiS7", "space_group": "P6_3", "property": "relaxed structure and formation energy", "method": {"name": "r²SCAN", "program": "dft", "known_error": "On compounds other than oxides and halides in our tests, it missed measured formation enthalpies by 0.06 eV per atom and volumes by 1.6% on average. Its competing phases and elements may have used any of our builds. Put on one zero, their energies agreed within 0.13 meV per atom in nine of ten, but about one magnetic run in fifty ended in another state."}, "notes": ["A learned potential took the relaxation's first steps, and DFT finished it. No distortion of lower symmetry was looked for, except any that an order of spins or orbitals brings, so the crystal may be unstable against one.", "The hull is built from a list of measured and predicted phases of these elements, in the same method. Most of those were relaxed by a learned potential and then loosely by DFT, which in a few left the potential's cell as it was.", "A label such as S1 counts that element's sites, in the structure's order.", "The formation energy is relative to bcc Li, double hcp La, diamond Si and orthorhombic S₈.", "Our list of phases has no other structure of this formula, so none was compared.", "The gap in r²SCAN is typically 20 to 30% too narrow, by our tests."], "values": {"formation_energy_eV_per_atom": -2.036, "energy_above_hull_meV_per_atom": 0, "cohesive_energy_eV_per_atom": 5.26, "band_gap_eV": 2.29, "gap_is_direct": false, "least_direct_gap_eV": 2.44, "density_g_per_cm3": 4.15, "volume_Å3_per_atom": 22.52, "magnetic_order": "none", "dimensions_of_bonding": 3, "is_polar": true, "nearest_neighbours_Å": {"Si–S": 2.1, "Li–S": 2.62, "La–S": 2.88}, "neighbours": {"Li": "6 S (3 at 2.62 and 3 at 2.66 Å) [LiS₆ octahedron, angles 87 to 94°]", "La": "8 S at 2.88 to 3.16 Å", "Si": "4 S (1 at 2.10 and 3 at 2.14 Å) [SiS₄ tetrahedron]", "S1": "1 Si at 2.10 Å and 3 La at 3.12 Å", "S2": "2 Li at 2.62 and 2.66 Å and 4 La at 2.88 to 3.16 Å", "S3": "1 Si at 2.14 Å and 3 La (1 at 2.94, 1 at 3.03 and 1 at 3.08 Å)"}, "shortest_distances_of_other_pairs_Å": {"Li–Li": 2.89, "Li–La": 3.55, "La–Si": 3.72}, "lowest_mixture_of_other_formulas": [{"formula": "LiLaSiS4", "space_group": "Ama2", "share_of_atoms": 0.583, "formation_energy_eV_per_atom": -1.64, "structure_is_from": "our own calculations"}, {"formula": "La2S3", "space_group": "Pnma", "share_of_atoms": 0.417, "formation_energy_eV_per_atom": -2.517, "structure_is_from": "the Materials Project"}], "energy_above_that_mixture_meV_per_atom": -31}, "measured": ["Measured: density 4.218 g/cm³ (hexagonal, calculated from lattice parameters)."], "structure": {"cell": {"a": 10.386, "c": 5.786}, "sites": [["Li", "2a", 0, 0, 0], ["La", "6c", 0.1227, 0.3573, 0.2424], ["Si", "2b", "1/3", "2/3", 0.6564], ["S", "2b", "1/3", "2/3", 0.0187], ["S", "6c", 0.0818, 0.2414, 0.7568], ["S", "6c", 0.1167, 0.5917, 0.5176]], "relaxed_in": "r²SCAN", "before_relaxation": {"source": "a guess, made by putting other elements into another crystal's structure, and relaxing or resizing it with learned potentials", "space_group": "P6_3", "cell": {"a": 10.406, "c": 5.759}, "sites": [["Li", "2a", 0, 0, 0], ["La", "6c", 0.1206, 0.3567, 0.2472], ["Si", "2b", "1/3", "2/3", 0.6613], ["S", "2b", "1/3", "2/3", 0.0254], ["S", "6c", 0.0804, 0.2415, 0.7589], ["S", "6c", 0.1172, 0.5929, 0.5207]]}}, "notes_on_the_results": {"notes": ["Through its 6 S, Li shares faces with 2 Li and 6 La, and corners with 6 La. Through its 8 S, La shares faces with 2 Li and 2 La, edges with 4 La and 1 Si, and corners with 2 Li, 6 La and 2 Si. Through its 4 S, Si shares edges with 3 La, and corners with 6 La.", "The relaxed crystal is itself among the listed phases, one built by analogy with a form of La₃CuSiS₇.", "No moments survive from a start with parallel spins.", "The band gap is indirect, from Γ to K. The least direct gap lies at K."]}, "run_times": {"relaxation_and_ground_state": ["The learned potential PET-MAD, first guess at the structure, which DFT may not use (24 atoms): 15 s on 4 vCPUs (AMD EPYC).", "r²SCAN single point (24 atoms, 36 k-points, spin-polarised): 95 s on 4 vCPUs (Intel Xeon).", "r²SCAN single point (24 atoms, 112 k-points): 11 s on 16 vCPUs (AMD EPYC).", "r²SCAN relaxation (24 atoms, 36 k-points, 5 steps): 16 s on 16 vCPUs (AMD EPYC).", "r²SCAN single point with band energies, 2 runs (24 atoms, 36 k-points): 13 s (bands at 18 k-points) and 18 s (bands at 36 k-points) on 16 vCPUs (AMD EPYC).", "Together these used 23 vCPU-minutes."]}}